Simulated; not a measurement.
{"formula": "Sc3Sb", "space_group": "Pmmn", "property": "plasma frequency and Fermi velocity", "method": {"name": "r²SCAN", "program": "The DFT code and BoltzTraP2 26.3.1", "known_error": "In our tests on 28 metals, its plasma frequencies missed the measured ones by 13% in the median and were mostly too high, most of all in the magnets Fe and FeSn, at 1.7 and 2.6 times the measured."}, "notes": ["BoltzTraP2 interpolated the bands from 442 irreducible k-points. The sums over the Fermi surface are at 300 K, without spin–orbit coupling. The plasma frequency is Drude's, unscreened. All electrons are taken to have one mean free path λ, which isn't calculated. Correlations that make electrons heavier are left out.", "These are the figures of the magnetic order that is given, and can change much with that order."], "caution": "The crystal's structure or ground state is in some doubt; see the notes after the results.", "values": {"plasma_frequency_eV": 2.51, "rms_fermi_velocity_1e5_m_per_s": 3.04, "resistivity_times_mean_free_path_1e-16_ohm_m2": 24.6, "lowest_plasma_frequency_eV": 1.55, "highest_plasma_frequency_eV": 3.66, "resistivity_times_mean_free_path_along_best_axis_1e-16_ohm_m2": 11.6, "resistivity_times_mean_free_path_along_worst_axis_1e-16_ohm_m2": 62.6}, "structure": {"origin_choice": 2, "cell": {"a": 5.119, "b": 6.068, "c": 5.785}, "sites": [["Sc", "2a", 0.25, 0.25, 0.1344], ["Sc", "4e", 0.25, 0.0051, 0.6414], ["Sb", "2b", 0.25, 0.75, 0.1584]], "relaxed_in": "r²SCAN", "starting_structure": "a calculated one from the Alexandria database"}, "ground_state": {"method": "r²SCAN", "program": "dft", "energy_above_hull_meV_per_atom": 107, "magnetic_order": "antiferromagnetic"}, "notes_on_the_results": {"notes": ["The plasma frequency is 3.66 eV along b, 1.77 along c and 1.55 along a, with a root mean square of 2.51. On their own k-mesh, these sums have 0.59 states per eV and atom at the Fermi level.", "The resistivity times λ is 11.6 × 10⁻¹⁶ Ω m² along b, 50.1 along c and 62.6 along a, with a harmonic mean of 24.6.", "The remaining notes are on the crystal's structure and ground state.", "Another structure of this formula, one built by analogy with a form of Y₃Sb, in space group P4_2/n, lies 63 meV per atom below the crystal.", "DFT often gives a metal weak moments that the real one lacks, so this one's may not be real."]}, "run_times": {"this_property": ["r²SCAN single point with band energies, 5 runs (16 atoms, 240 k-points, spin-polarised): from 61 s (bands at 65 k-points) to 3.0 min (bands at 320 k-points) on 16 vCPUs (Intel Xeon), summing to 9.3 min.", "BoltzTraP2, band interpolation and Boltzmann transport, 3 runs (16 atoms): from 4 s (20 bands, 65 irreducible k-points) to 7 s (22 bands, 442 irreducible k-points) on 4 vCPUs (AMD EPYC), summing to 16 s.", "Together these used 2.5 vCPU-hours."]}}